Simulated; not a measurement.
{"formula": "Nb6HI11", "space_group": "Pccn", "property": "relaxed structure and formation energy", "method": {"name": "r²SCAN+rVV10", "program": "our DFT code", "known_error": "On compounds with a large volume per atom in our tests, it missed measured formation enthalpies by 0.06 eV per atom and volumes by 1.7% on average. Its competing phases and elements may have used any of our builds. Put on one zero, their energies agreed within 0.13 meV per atom in nine of ten, but about one magnetic run in fifty ended in another state."}, "notes": ["The values with spin–orbit coupling rest on a further run, with no atom moved and the spins started along c. All the others leave it out. In our tests on six compounds, our DFT code and VASP differed by 0.01 eV per atom on average in the coupling's effect on the formation energy.", "The hull is built from a list of measured and predicted phases of these elements, in the same method. Most of those were relaxed by a learned potential and then loosely by DFT, which in a few left the potential's cell as it was.", "In our tests the cohesive energies of 22 transition metals missed by 0.4 eV per atom on average, and a compound carries its elements' errors in proportion.", "A label such as Nb1 counts that element's sites, in the structure's order.", "The formation energy is relative to bcc Nb, H₂ molecules and solid I₂.", "Without a U, the gap in r²SCAN+rVV10 of a compound with moments on an open d shell can be several times too narrow.", "r²SCAN+rVV10 can choose the wrong magnetic order, or give one to a crystal that really has none."], "values": {"formation_energy_eV_per_atom": -0.611, "energy_above_hull_meV_per_atom": 0, "cohesive_energy_eV_per_atom": 3.89, "band_gap_eV": 0.78, "gap_is_direct": false, "least_direct_gap_eV": 0.81, "density_g_per_cm3": 5.42, "volume_Å3_per_atom": 33.24, "magnetic_order": "antiferromagnetic", "kind_of_order_is_decided_in_this_method": true, "net_moment_μB_per_formula_unit": 0.0, "formation_energy_with_spin_orbit_eV_per_atom": -0.596, "band_gap_with_spin_orbit_eV": 0.75, "dimensions_of_bonding": 3, "is_polar": false, "nearest_neighbours_Å": {"Nb–H": 2.01, "Nb–I": 2.85}, "neighbours": {"Nb1, Nb2 and Nb3": "1 H at 2.01 to 2.04 Å, 4 Nb at 2.78 to 2.93 Å and 5 I at 2.85 to 2.97 Å [NbHI₅ octahedron, angles 85 to 95°]", "H": "6 Nb (2 at 2.01, 2 at 2.03 and 2 at 2.04 Å)", "I1": "2 Nb at 2.90 Å (152° apart)", "I2, I4 and I6": "3 Nb at 2.85 to 2.91 Å", "I3": "3 Nb (1 at 2.88, 1 at 2.91 and 1 at 2.95 Å)", "I5": "2 Nb at 2.93 and 2.97 Å (125° apart)"}, "lowest_mixture_of_other_formulas": [{"formula": "Nb3I8", "space_group": "R-3m", "share_of_atoms": 0.84, "formation_energy_eV_per_atom": -0.658, "structure_is_from": "the Materials Project"}, {"formula": "Nb4H3", "space_group": "Pccm", "share_of_atoms": 0.13, "formation_energy_eV_per_atom": -0.273, "structure_is_by_analogy": true}, {"formula": "Nb", "share_of_atoms": 0.03}], "energy_above_that_mixture_meV_per_atom": -23}, "measured": ["The calculation began from the structure of COD 4031451 (Journal of the Chemical Society. Dalton Transactions, Inorganic Chemistry, page 501, 1984).", "Measured on Nb6HI11 (Pna21): volume 32.83 Å³/atom (diffraction)."], "structure": {"cell": {"a": 11.369, "b": 15.472, "c": 13.607}, "sites": [["Nb", "8e", 0.0684, 0.5506, 0.3749], ["Nb", "8e", 0.1015, 0.1043, 0.975], ["Nb", "8e", 0.1346, 0.5496, 0.5815], ["H", "4a", 0, 0, 0], ["I", "4c", 0.25, 0.25, 0.4231], ["I", "8e", 0.0241, 0.1098, 0.7715], ["I", "8e", 0.0948, 0.7143, 0.4771], ["I", "8e", 0.1599, 0.1147, 0.1796], ["I", "8e", 0.1663, 0.6248, 0.1944], ["I", "8e", 0.1963, 0.5037, 0.9348]], "relaxed_in": "r²SCAN+rVV10", "before_relaxation": {"source": "a measured one, of the deuterated compound, from the Crystallography Open Database", "space_group": "Pna2_1", "cell": {"a": 13.465, "b": 15.495, "c": 11.328}, "sites": [["Nb", "4a", 0.123, 0.048, 0], ["Nb", "4a", 0.131, 0.443, 0.352], ["Nb", "4a", 0.165, 0.55, 0.556], ["Nb", "4a", 0.172, 0.939, 0.783], ["Nb", "4a", 0.208, 0.888, 0.022], ["Nb", "4a", 0.229, 0.601, 0.313], ["H", "4a", 0.233, 0.506, 0.436], ["I", "4a", 0.012, 0.897, 0.968], ["I", "4a", 0.033, 0.603, 0.407], ["I", "4a", 0.048, 0.867, 0.596], ["I", "4a", 0.061, 0.124, 0.777], ["I", "4a", 0.062, 0.621, 0.756], ["I", "4a", 0.079, 0.388, 0.5894], ["I", "4a", 0.182, 0.985, 0.218], ["I", "4a", 0.184, 0.734, 0.151], ["I", "4a", 0.186, 0.48, 0.11], ["I", "4a", 0.228, 0.301, 0.303], ["I", "4a", 0.234, 0.223, 0.989]]}}, "notes_on_the_results": {"notes": ["DFT reaches this structure both by itself and after a learned potential has taken the relaxation's first steps. No distortion of lower symmetry was looked for, except any that an order of spins or orbitals brings, so the crystal may be unstable against one.", "The crystal's relaxation began in space group Pna2_1 with 72 atoms in the primitive cell, and ended within 0.03 Å of the higher symmetry of space group Pccn.", "Through its 1 H and 5 I, each Nb shares faces with 4 Nb, and corners with 2 Nb (Nb–H/I–Nb 125 to 180°).", "No other structure of this formula was found to lie lower.", "The relaxed crystal is itself among the listed phases, one from the Materials Project, and the Materials Project or the COD lists a sample in that entry's space group, which needn't be the relaxed crystal's.", "The band gap is indirect, from a point near k = (0, 0, 0.44) to Γ. At their nearest, the two edges' k-points lie 0.20 Å⁻¹ apart. The least direct gap lies at a point near k = (0, 0, 0.33). Here k is in the reciprocal axes of the conventional cell."]}, "run_times": {"relaxation_and_ground_state": ["The learned potential PET-MAD, first guess at the structure, which DFT may not use (72 atoms): 31 s on 4 vCPUs (AMD EPYC).", "Our DFT code, r²SCAN+rVV10 single point, 89 runs: from 51 s (72 atoms, 4 k-points, spin-polarised) to 15 min (72 atoms, 12 k-points, spin-polarised, light settings) on 16 vCPUs, summing to 5.3 h.", "Our DFT code, r²SCAN+rVV10 relaxation, 12 runs (72 atoms, spin-polarised): from 1.8 min (8 k-points, 7 steps) to 14 min (12 k-points, 8 steps) on 16 vCPUs, summing to 67 min.", "Our DFT code, r²SCAN+rVV10 single point, 2 runs (72 atoms, 12 k-points, spin-polarised, light settings): 11 to 14 min each on 16 vCPUs (Intel Xeon).", "Our DFT code, r²SCAN+rVV10 single point with band energies, 4 runs (72 atoms, spin-polarised): from 3.3 min (24 k-points, bands at 9 k-points) to 27 min (24 k-points, bands at 57 k-points) on 16 vCPUs, summing to 48 min.", "Our DFT code, r²SCAN+rVV10+SOC single point with band energies (72 atoms, 8 k-points, bands at 14 k-points): 18 min on 16 vCPUs (Intel Xeon).", "Together these used 127 vCPU-hours."]}}